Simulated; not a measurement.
{"formula": "HfZrMnRh", "space_group": "F-43m", "property": "plasma frequency and Fermi velocity", "method": {"name": "r²SCAN", "program": "The DFT code and BoltzTraP2 26.3.1", "known_error": "In our tests on 28 metals, its plasma frequencies missed the measured ones by 13% in the median and were mostly too high, most of all in the magnets Fe and FeSn, at 1.7 and 2.6 times the measured."}, "notes": ["BoltzTraP2 interpolated the bands from 4495 irreducible k-points. The sums over the Fermi surface are at 300 K, without spin–orbit coupling. The plasma frequency is Drude's, unscreened. All electrons are taken to have one mean free path λ, which isn't calculated. Correlations that make electrons heavier are left out."], "structure": {"cell": {"a": 6.428}, "sites": [["Hf", "4a", 0, 0, 0], ["Zr", "4b", 0.5, 0.5, 0.5], ["Mn", "4c", 0.25, 0.25, 0.25], ["Rh", "4d", 0.75, 0.75, 0.75]], "relaxed_in": "r²SCAN", "starting_structure": "a calculated one from the Alexandria database"}, "values": {"plasma_frequency_eV": 2.72, "rms_fermi_velocity_1e5_m_per_s": 3.97, "resistivity_times_mean_free_path_1e-16_ohm_m2": 28.4}, "ground_state": {"method": "r²SCAN", "program": "dft", "energy_above_hull_meV_per_atom": 113, "magnetic_order": "none"}, "notes_on_the_results": {"notes": ["On their own k-mesh, these sums have 0.30 states per eV and atom at the Fermi level."]}, "run_times": {"this_property": ["r²SCAN single point with band energies, 9 runs (4 atoms, 9×9×9 k-mesh): from 12 s (bands at 47 k-points) to 39 s (bands at 680 k-points) on 4 vCPUs (Intel Xeon), summing to 3.9 min.", "r²SCAN single point with band energies, 3 runs (4 atoms, 9×9×9 k-mesh): from 15 s (bands at 2,247 k-points) to 27 s (bands at 1,661 k-points) on 16 vCPUs (Intel Xeon), summing to 65 s.", "BoltzTraP2, band interpolation and Boltzmann transport, 5 runs (4 atoms, 4 bands): from 4 s (47 irreducible k-points) to 32 s (1,661 irreducible k-points) on 4 vCPUs (AMD EPYC), summing to 55 s.", "BoltzTraP2, band interpolation and Boltzmann transport (4 atoms, 4 bands, 4,495 irreducible k-points): 3.4 min on 32 vCPUs (AMD EPYC).", "Together these used 2.4 vCPU-hours."]}}